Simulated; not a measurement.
{"formula": "CuScSnS3", "space_group": "Pnma", "property": "orbital make-up of the electronic states", "method": {"name": "r²SCAN, with Löwdin's projections of the states", "program": "our DFT code", "known_error": "In our tests on 61 crystals, our DFT code and VASP agreed within 0.05 eV on a centre and 1 point on a share nine times in ten, but another choice of orbitals often changes a share by 10 to 60% of itself, and typically moves a centre by 0.1 eV, or by 0.3 for an early metal's d and 0.7 for a metal's p."}, "notes": ["Our DFT code projects the states on free atoms' orbitals, made orthogonal by Löwdin's method, and our own script averages over energy, so counts and shares are approximate.", "A shell's centre is the mean energy of the middle 80% of its filled states, over all its element's atoms, and its marks are the means around their 10% and 90% points. Its count includes its share of the bonds, so a formally empty shell has one too.", "Energies are from the valence-band top, and states are counted down to −12 eV, or −17 for Sc 3d, Sn 5s, Sn 5p and S 3p. A shell may have gaps between its marks, so its centre is a mean and needn't be a level. Weight in a distant band can pull a mark far out, and the centre too.", "The shares of the highest filled and the lowest empty state are means over any states that are degenerate with them. Those within 0.3 eV can differ, since a flatter band nearby can outweigh that state.", "The rest of the states lies in shells that aren't named, such as most elements' outer s, or in no orbital, as between the atoms. Most metals' empty p shells aren't projected on, so their neighbours' counts and shares take in part of that weight.", "The d shell of Sc is wide enough to take in part of the neighbours' states, so its weight in the filled states can be too high.", "These states are calculated without spin–orbit coupling, which would split Sn 5p.", "The remaining notes are on the crystal's structure and ground state.", "r²SCAN puts Cu's and Ag's filled d levels too high, so such a compound's gap is typically 0.6 to 1.1 eV too narrow, and can close."], "values": {"filled_shells": {"Cu 3d": {"electrons_per_atom": 9.7, "centre_eV": -1.9, "lower_mark_eV": -3.8, "upper_mark_eV": -0.7}, "Sc 3d": {"electrons_per_atom": 1.7, "centre_eV": null, "lower_mark_eV": null, "upper_mark_eV": -0.8}, "Sn 5s": {"electrons_per_atom": 1.8, "centre_eV": -5.39, "lower_mark_eV": -9.0, "upper_mark_eV": -1.0}, "Sn 5p": {"electrons_per_atom": 1.7, "centre_eV": null, "lower_mark_eV": null, "upper_mark_eV": -0.9}, "S 3p": {"electrons_per_atom": 4.8, "centre_eV": -3.24, "lower_mark_eV": -5.5, "upper_mark_eV": -0.9}}, "shares_within_0.3_eV_of_the_valence_band_top_percent": {"S 3p": 52, "Cu 3d": 33, "Sn 5s": 5, "Sn 5p": 4, "Sc 3d": 4, "the rest": 2}, "shares_within_0.3_eV_of_the_conduction_band_bottom_percent": {"Sc 3d": 68, "Sn 5p": 11, "S 3p": 8, "Cu 3d": 4, "the rest": 9}, "shares_of_the_highest_filled_state_percent": {"S 3p": 55, "Cu 3d": 33, "Sn 5p": 5, "Sc 3d": 3, "Sn 5s": 1, "the rest": 3}, "shares_of_the_lowest_empty_state_percent": {"Sc 3d": 55, "Sn 5p": 25, "S 3p": 6, "Cu 3d": 4, "the rest": 10}}, "structure": {"cell": {"a": 9.533, "b": 3.777, "c": 13.954}, "sites": [["Cu", "4c", 0.1501, 0.25, 0.1312], ["Sc", "4c", 0.3425, 0.25, 0.4548], ["Sn", "4c", 0.4561, 0.25, 0.8427], ["S", "4c", 0.2196, 0.25, 0.2888], ["S", "4c", 0.3211, 0.25, 0.0128], ["S", "4c", 0.4881, 0.25, 0.6099]], "relaxed_in": "r²SCAN", "starting_structure": "a calculated one from the Open Quantum Materials Database"}, "ground_state": {"method": "r²SCAN", "program": "our DFT code", "energy_above_hull_meV_per_atom": 14, "magnetic_order": "none"}, "notes_on_the_results": {"notes": ["Part of Sc 3d lies far down, among the s bands, which pull its lower mark down to −9.8 eV, and can pull its centre too, which comes out at −3.20 eV, so neither is given as a value.", "Part of Sn 5p lies far down, among the s bands, which pull its lower mark down to −13.0 eV, and can pull its centre too, which comes out at −4.25 eV, so neither is given as a value."]}, "run_times": {"this_property": ["Our DFT code, r²SCAN single point with density of states (24 atoms, 63 k-points, 360-point k-mesh for the density of states): 59 s on 16 vCPUs (AMD EPYC)."]}}